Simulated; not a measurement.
{"reaction": "Nb(NEt2)5 → NbH(NEt2)4 + EtN=CHMe", "what": "β-Hydride elimination from NEt2 in pentakis(diethylamido)niobium, in the gas", "ligands": {"NEt2": "diethylamido"}, "about": "Each species is calculated as one uncharged molecule in vacuum, in its lowest form found, whatever its form in a real solid, liquid or vapour. Molecules are chosen to fill series, and some have never been made.", "series": ["β-Hydride elimination from NEt2 in M(NEt2)5, in the gas", "β-Hydride elimination from X in NbX5, in the gas"], "method": {"program": "The DFT code, in Gaussian basis sets, with all electrons and scalar relativity (X2C).", "structures": "Shapes, conformers and spins were searched with the learned potential OrbMol-v2. The lowest few of each spin were then relaxed in PBE0-D3(BJ), which also gave the harmonic vibrations. That used x2c-TZVPPall on C and H, and the energies' basis on other atoms.", "energies": "Single points on those structures, each with a search for lower electronic states, in x2c-TZVPPall (quadruple zeta from K on) with added diffuse functions, and with no counterpoise correction. Open shells are unrestricted, and so is a singlet where that lowers it. Each species has the spin that is lowest in ωB97M-V, which is the main method. ωB97M(2) is a double hybrid.", "thermal_terms": "An ideal gas at 1 bar, of rigid rotors with PBE0-D3(BJ)'s unscaled harmonic vibrations. The entropy of modes under about 100 cm⁻¹ is damped by Grimme's formula. Only one conformer counts, so entropies and free energies of floppy molecules are rough. All the methods share these terms, and the spin–orbit shift.", "charges_and_bond_orders": "Intrinsic charges and spin populations come from the DFT code's own form of intrinsic atomic orbitals, and bond orders are Wiberg–Mayer indices in similar orbitals.", "spin_orbit_coupling": "Its shift is that of self-consistent two-component PBE0, in a triple-zeta basis with spin–orbit core potentials on heavy atoms. A light degenerate radical has its first-order lowering instead, and a free F, Cl or Br atom has its hydride's shift plus that lowering (an atom's from the DFT code's built-in PBE atom)."}, "check_against_measurements": "This kind of step is unchecked, as the check had no such case. On 16 measured enthalpies of reductive elimination (of H2, CH4, SiH4 or a halogen, mostly from groups 13 and 14), ωB97M-V is off by a mean of 11 kJ/mol (3.7%), and passes the marks that were set beforehand.", "check_of_the_search": "Of 139 random reactions that were searched again, with 2.5 times the effort and other random starts, 0 of 263 species and 2 of 32 saddles came out over 4 kJ/mol lower. The largest fall in a barrier was 41 kJ/mol (13%). The reaction enthalpies moved by a mean of 0.1 kJ/mol (0.04%). That leaves out 1 whose repeat hadn't ended.", "products_less_reactants": {"enthalpy_at_298_K_kJ_per_mol": {"ωB97M-V": 108.5, "PBE0-D3(BJ)": 111.8, "r²SCAN-D4": 114.2, "ωB97M(2)": 117.6}, "agreement": "The 4 values agree on its sign. They span 9 kJ/mol, or 8% of ωB97M-V's.", "its_parts_kJ_per_mol": {"ωB97M-V electronic energy": 127.6, "spin–orbit shift": 0.0, "PBE0-D3(BJ) zero-point energy": -21.8, "heating to 298 K": 2.7}, "PBE0-D3(BJ)_entropy_at_298_K_J_per_mol_K": 232, "ωB97M-V_Gibbs_energy_at_1_bar_kJ_per_mol": {"298 K": 39, "500 K": -8, "700 K": -54}, "D3(BJ)_dispersion's_part_of_PBE0's_value_kJ_per_mol": 46.8}, "barrier": {"path": "One step, in the reactant's spin, in which a hydrogen moves from the ligand's β carbon to the centre, through a four-membered ring. No other mechanism was searched, and one may be faster.", "search": "It's the lowest found in 48 tries with the learned potential OrbMol-v2, refined in PBE0-D3(BJ). Only the potential's own saddle, which lies close by, was followed downhill to both sides.", "check_against_measurements": "This reaction counts as unchecked, as the check had too few cases like it. A check on 9 measured activation energies (of β-hydride elimination from alkyls of B, Al and Ga, and of the decay of SiH4, Si2H6 and GeH4) missed its marks, as only 5 gave a saddle in PBE0. With ωB97M-V added for such saddles, 9 of the same cases give one, and ωB97M-V is off by a mean of 10 kJ/mol (6.3%), and most on Si2H6, whose saddle lies under its products. Its changes between like molecules are 83% off, and too few are clear for a verdict.", "from_the_separate_reactants_to_the_saddle_without_tunnelling": {"enthalpy_at_298_K_kJ_per_mol": {"ωB97M-V": 138.9, "PBE0-D3(BJ)": 143.4, "r²SCAN-D4": 135.3, "ωB97M(2)": 140.2}, "agreement": "The 4 values agree on its sign. They span 8 kJ/mol, or 6% of ωB97M-V's.", "its_parts_kJ_per_mol": {"ωB97M-V electronic energy": 152.9, "spin–orbit shift": 0.0, "PBE0-D3(BJ) zero-point energy": -13.0, "heating to 298 K": -1.1}, "PBE0-D3(BJ)_entropy_at_298_K_J_per_mol_K": -3, "ωB97M-V_Gibbs_energy_at_1_bar_kJ_per_mol": {"298 K": 140, "500 K": 140, "700 K": 141}, "D3(BJ)_dispersion's_part_of_PBE0's_value_kJ_per_mol": -0.4}, "saddle_in_PBE0-D3(BJ)": {"imaginary_wavenumber_cm⁻¹": 394, "breaking": [{"bond": "C–H", "length_Å": 1.775, "order": 0.24}, {"bond": "Nb–N", "length_Å": 2.422, "order": 0.3}], "forming": [{"bond": "Nb–H", "length_Å": 1.865, "order": 0.51}], "moving_hydrogen's_intrinsic_charge_e": -0.22, "centre's_intrinsic_charge_e": 1.39, "atoms_Å": "Nb 0.000 0.000 0.000; C 1.162 -2.086 -3.636; C 1.080 -2.129 -2.116; N 1.169 -0.845 -1.445; C 2.349 -0.093 -1.862; C 3.676 -0.807 -1.649; H 0.970 -3.082 -4.041; H 2.144 -1.772 -3.996; H 0.422 -1.405 -4.061; H 1.876 -2.793 -1.750; H 0.142 -2.593 -1.819; H 2.263 0.187 -2.921; H 2.374 0.844 -1.307; H 3.761 -1.713 -2.250; H 3.807 -1.083 -0.601; H 4.500 -0.147 -1.929; C 1.992 -3.094 1.433; C 0.524 -2.719 1.308; N 0.279 -1.306 1.530; C 0.072 -0.979 2.925; C -1.305 -1.313 3.484; H 2.131 -4.172 1.314; H 2.395 -2.808 2.407; H 2.574 -2.588 0.662; H -0.063 -3.321 2.017; H 0.164 -2.999 0.315; H 0.246 0.091 3.056; H 0.832 -1.494 3.531; H -1.548 -2.372 3.367; H -1.346 -1.084 4.551; H -2.074 -0.722 2.982; C -0.570 1.875 -3.316; C -0.265 2.261 -1.878; N -1.021 1.506 -0.885; C -2.338 2.071 -0.676; C -2.382 3.223 0.318; H -1.636 1.950 -3.535; H -0.254 0.848 -3.503; H -0.037 2.530 -4.010; H 0.805 2.131 -1.700; H -0.450 3.336 -1.741; H -2.747 2.413 -1.637; H -3.002 1.289 -0.315; H -1.741 4.053 0.012; H -2.055 2.883 1.302; H -3.400 3.609 0.407; C -3.802 -1.103 0.170; C -2.339 -1.419 0.145; N -1.584 -1.594 -0.903; C -2.116 -1.264 -2.215; C -2.854 -2.443 -2.824; H -4.139 -0.505 -0.673; H -4.063 -0.596 1.099; H -4.346 -2.052 0.149; H -1.659 0.062 0.850; H -1.976 -1.883 1.055; H -2.760 -0.378 -2.195; H -1.273 -1.003 -2.850; H -3.731 -2.716 -2.234; H -2.201 -3.316 -2.872; H -3.187 -2.206 -3.837; C 3.754 1.550 1.184; C 2.481 0.793 1.535; N 1.265 1.290 0.896; C 1.071 2.714 1.102; C 0.817 3.098 2.552; H 4.615 1.015 1.590; H 3.770 2.558 1.602; H 3.889 1.630 0.104; H 2.600 -0.251 1.255; H 2.366 0.796 2.627; H 0.220 3.025 0.505; H 1.938 3.276 0.731; H -0.062 2.576 2.935; H 0.639 4.173 2.632; H 1.663 2.855 3.199"}}, "rates": {"method": "Transition-state theory for this one path, with no tunnelling or recrossing. It's capped where the step or its reverse would outrun the collisions of hard spheres 5 Å across. It's the forward rate alone, in the high-pressure limit, so a small molecule at a reactor's pressure can be far slower, and a surface far faster. The rates aren't checked against measurements, and an error of 10 kJ/mol changes one 8-fold at 300 °C. The methods share their entropies, whose error can be tenfold too, and isn't in the spread.", "200 °C": {"log10_of_the_rate_per_s": {"ωB97M-V": -2.5, "PBE0-D3(BJ)": -3.0, "r²SCAN-D4": -2.1, "ωB97M(2)": -2.6}, "spread_across_methods_in_powers_of_ten": 0.9, "in_ωB97M-V": {"set_by": "the saddle", "ΔH_kJ_per_mol": 138, "log10_of_the_prefactor_of_exp(−ΔH/RT)_per_s": 12.8}}, "300 °C": {"log10_of_the_rate_per_s": {"ωB97M-V": 0.3, "PBE0-D3(BJ)": -0.1, "r²SCAN-D4": 0.6, "ωB97M(2)": 0.2}, "spread_across_methods_in_powers_of_ten": 0.7, "in_ωB97M-V": {"set_by": "the saddle", "ΔH_kJ_per_mol": 138, "log10_of_the_prefactor_of_exp(−ΔH/RT)_per_s": 12.9}}, "400 °C": {"log10_of_the_rate_per_s": {"ωB97M-V": 2.2, "PBE0-D3(BJ)": 1.9, "r²SCAN-D4": 2.5, "ωB97M(2)": 2.1}, "spread_across_methods_in_powers_of_ten": 0.6, "in_ωB97M-V": {"set_by": "the saddle", "ΔH_kJ_per_mol": 138, "log10_of_the_prefactor_of_exp(−ΔH/RT)_per_s": 13.0}}}, "species": [{"species": "Nb(NEt2)5", "name": "pentakis(diethylamido)niobium", "formula": "C20H50N5Nb", "spin": "singlet", "starts_relaxed": {"by the learned potential": 84, "by DFT, until clearly higher": 2}, "in_PBE0-D3(BJ)": {"bonds_to_the_centre": [{"ligand": "NEt2", "count": 1, "distances_Å": {"Nb–N": 1.989}, "bond_order": 1.0, "relaxed_force_constant_N_per_m": 316, "ligand's_intrinsic_charge_e": -0.26}, {"ligand": "NEt2", "count": 2, "distances_Å": {"Nb–N": 2.024}, "bond_order": 0.92, "relaxed_force_constant_N_per_m": 258, "ligand's_intrinsic_charge_e": -0.29}, {"ligand": "NEt2", "count": 2, "distances_Å": {"Nb–N": 2.06}, "bond_order": 0.88, "relaxed_force_constant_N_per_m": 231, "ligand's_intrinsic_charge_e": -0.32}], "angles_degrees": {"N–Nb–N": [86, 87, 100, 110, 140, 160]}, "centre's_charge_e": {"intrinsic": 1.48, "Bader": 2.52}, "dipole_moment_D": 0.67, "highest_filled_level_eV": -5.35, "orbital_gap_eV": 4.72, "zero_point_energy_kJ_per_mol": 1830.8, "entropy_at_298_K_J_per_mol_K": 881, "strongest_harmonic_infrared_bands_[cm⁻¹,km/mol]": [[1043, 352], [2996, 377], [3041, 183], [3115, 269], [3126, 302]], "atoms_Å": "Nb 0.000 0.000 0.000; C 1.016 -2.116 -3.428; C 1.123 -2.078 -1.911; N 1.258 -0.741 -1.351; C 2.397 0.004 -1.869; C 3.739 -0.686 -1.679; H 0.825 -3.139 -3.760; H 1.933 -1.780 -3.914; H 0.197 -1.487 -3.778; H 1.967 -2.706 -1.596; H 0.231 -2.529 -1.479; H 2.253 0.219 -2.937; H 2.418 0.969 -1.365; H 3.814 -1.607 -2.259; H 3.908 -0.931 -0.630; H 4.545 -0.026 -2.007; C 1.685 -2.988 1.790; C 0.239 -2.544 1.623; N 0.080 -1.102 1.695; C -0.053 -0.615 3.050; C -1.473 -0.647 3.602; H 1.761 -4.078 1.785; H 2.107 -2.624 2.729; H 2.296 -2.597 0.974; H -0.382 -3.036 2.384; H -0.136 -2.901 0.661; H 0.306 0.414 3.084; H 0.598 -1.197 3.717; H -1.883 -1.659 3.611; H -1.492 -0.272 4.628; H -2.135 -0.023 2.998; C -0.467 2.269 -3.098; C -0.243 2.546 -1.619; N -0.952 1.617 -0.758; C -2.320 2.014 -0.501; C -2.494 2.986 0.658; H -1.530 2.284 -3.349; H -0.073 1.286 -3.361; H 0.036 3.018 -3.715; H 0.827 2.494 -1.403; H -0.540 3.580 -1.393; H -2.748 2.465 -1.407; H -2.906 1.120 -0.292; H -1.942 3.915 0.498; H -2.137 2.542 1.590; H -3.548 3.245 0.785; C -3.978 -1.188 0.589; C -2.607 -1.822 0.398; N -1.689 -1.090 -0.449; C -2.163 -0.977 -1.823; C -2.539 -2.295 -2.485; H -4.499 -1.033 -0.357; H -3.898 -0.223 1.093; H -4.605 -1.835 1.207; H -2.141 -1.930 1.373; H -2.749 -2.839 0.008; H -3.026 -0.299 -1.892; H -1.379 -0.501 -2.412; H -3.441 -2.733 -2.054; H -1.736 -3.030 -2.399; H -2.731 -2.130 -3.547; C 3.725 1.596 1.211; C 2.460 0.802 1.504; N 1.238 1.356 0.934; C 1.039 2.746 1.285; C 0.851 3.031 2.769; H 4.598 1.029 1.542; H 3.742 2.555 1.730; H 3.837 1.791 0.143; H 2.585 -0.210 1.117; H 2.372 0.684 2.594; H 0.159 3.098 0.755; H 1.882 3.350 0.923; H -0.052 2.551 3.150; H 0.751 4.107 2.932; H 1.696 2.685 3.369"}}, {"species": "NbH(NEt2)4", "name": "tetrakis(diethylamido)hydridoniobium", "formula": "C16H41N4Nb", "spin": "singlet", "starts_relaxed": {"by the learned potential": 84, "by DFT, until clearly higher": 2}, "in_PBE0-D3(BJ)": {"bonds_to_the_centre": [{"ligand": "H", "count": 1, "distances_Å": {"Nb–H": 1.747}, "bond_order": 0.79, "relaxed_force_constant_N_per_m": 176, "ligand's_intrinsic_charge_e": -0.23}, {"ligand": "NEt2", "count": 1, "distances_Å": {"Nb–N": 2.018}, "bond_order": 0.89, "relaxed_force_constant_N_per_m": 261, "ligand's_intrinsic_charge_e": -0.34}, {"ligand": "NEt2", "count": 2, "distances_Å": {"Nb–N": 2.0}, "bond_order": 0.99, "relaxed_force_constant_N_per_m": 287, "ligand's_intrinsic_charge_e": -0.25}, {"ligand": "NEt2", "count": 1, "distances_Å": {"Nb–N": 1.989}, "bond_order": 1.02, "relaxed_force_constant_N_per_m": 300, "ligand's_intrinsic_charge_e": -0.23}], "angles_degrees": {"H–Nb–N": [71, 111, 133], "N–Nb–N": [99, 101, 102, 116, 141]}, "centre's_charge_e": {"intrinsic": 1.31, "Bader": 2.37}, "dipole_moment_D": 1.52, "highest_filled_level_eV": -5.58, "orbital_gap_eV": 5.34, "zero_point_energy_kJ_per_mol": 1481.0, "entropy_at_298_K_J_per_mol_K": 782, "strongest_harmonic_infrared_bands_[cm⁻¹,km/mol]": [[1039, 163], [1800, 218], [2944, 183], [3050, 202], [3122, 169]], "atoms_Å": "Nb 0.000 0.000 0.000; H -1.044 0.473 1.319; C 0.839 -1.405 -3.733; C 0.969 -0.203 -2.808; N -0.204 0.079 -2.006; C -1.324 0.563 -2.776; C -2.496 0.971 -1.906; H 0.620 -2.311 -3.164; H 0.041 -1.267 -4.464; H 1.768 -1.564 -4.284; H 1.230 0.685 -3.408; H 1.820 -0.377 -2.139; H -1.005 1.422 -3.389; H -1.665 -0.198 -3.493; H -3.317 1.342 -2.521; H -2.211 1.762 -1.209; H -2.863 0.124 -1.322; C 0.471 3.674 -1.442; C 1.142 2.612 -0.584; N 0.269 1.947 0.368; C -0.221 2.821 1.417; C -1.661 3.274 1.238; H 0.092 4.498 -0.835; H -0.365 3.246 -1.996; H 1.183 4.089 -2.159; H 1.583 1.868 -1.256; H 1.991 3.062 -0.046; H 0.432 3.702 1.482; H -0.140 2.302 2.375; H -1.966 3.919 2.066; H -1.799 3.825 0.307; H -2.320 2.405 1.222; C 3.078 0.736 2.097; C 2.919 0.032 0.760; N 1.709 -0.770 0.672; C 1.874 -2.100 1.238; C 2.633 -3.059 0.332; H 4.015 1.298 2.133; H 2.249 1.427 2.253; H 3.085 0.021 2.922; H 2.930 0.779 -0.038; H 3.792 -0.605 0.570; H 2.394 -2.026 2.202; H 0.890 -2.511 1.460; H 2.110 -3.193 -0.617; H 3.639 -2.698 0.109; H 2.732 -4.037 0.808; C -2.044 -2.903 -1.523; C -1.014 -2.651 -0.434; N -1.279 -1.475 0.381; C -2.337 -1.669 1.348; C -1.828 -2.205 2.676; H -2.059 -2.069 -2.225; H -1.806 -3.814 -2.077; H -3.046 -3.019 -1.108; H -0.924 -3.536 0.211; H -0.031 -2.546 -0.907; H -2.834 -0.712 1.515; H -3.094 -2.353 0.945; H -2.650 -2.355 3.380; H -1.318 -3.164 2.550; H -1.120 -1.498 3.112"}}, {"species": "EtN=CHMe", "name": "N-ethylethanimine", "formula": "C4H9N", "smiles": "CC=NCC", "spin": "singlet"}], "run_times": ["search over shapes, conformers and spins, with the learned potential OrbMol-v2, 3 runs (14 to 76 atoms): 39 to 2,415 s each on 4 vCPUs (AMD EPYC, Intel Xeon).", "PBE0-D3(BJ) relaxations and vibrations, in the DFT code (76 atoms): 137 s on one H200.", "single points in four functionals, with PBE0's charges and bond orders, in the DFT code, 2 runs (76 atoms): 60 to 61 s each on one H200.", "PBE0-D3(BJ) relaxations and vibrations, in the DFT code (62 atoms): 1,455 s on 32 vCPUs (AMD EPYC).", "single points in four functionals, with PBE0's charges and bond orders, in the DFT code (62 atoms): 574 s on 32 vCPUs (AMD EPYC).", "PBE0-D3(BJ) relaxations and vibrations, in the DFT code (14 atoms): 23 s on 4 vCPUs (AMD EPYC).", "single points in four functionals, with PBE0's charges and bond orders, in the DFT code (14 atoms): 47 s on 4 vCPUs (AMD EPYC).", "PBE0 single points without and with spin–orbit coupling, in the DFT code, 3 runs (62 to 76 atoms): 59 to 91 s each on 32 vCPUs (AMD EPYC).", "PBE0 single points without and with spin–orbit coupling, in the DFT code (14 atoms): 5 s on 4 vCPUs (AMD EPYC).", "search for the saddle point, with the learned potential OrbMol-v2 (76 atoms): 5,627 s on 4 vCPUs (Intel Xeon).", "PBE0-D3(BJ) saddle search and vibrations, in the DFT code (76 atoms): 93 s on one H200."]}